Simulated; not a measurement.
{"formula": "BaMo(PO4)2", "space_group": "P-1", "property": "lattice thermal conductivity", "of": {"temperature_K": 300}, "method": {"name": "the phonons' Boltzmann equation by relaxation times, with three-phonon and isotope scattering but none by spins, and wave-like tunnelling between branches, on forces from r²SCAN+U", "program": "The DFT code and phono3py 4.13, with our own scripts for the force constants", "known_error": "In our tests near 300 K, some in PBEsol, crystals that were too anharmonic for this method or had imaginary modes came out at 0.3 to 4 times the measured value."}, "notes": ["The forces are those of the antiferromagnetic state that was calculated, at 0 K. Heat that the spins carry is left out, and so is their scattering of phonons. That scattering would lower the lattice's part, above all where the spins are disordered. In our test at 300 K, MnF₂, MnO and MnTe, and NiO and Fe₂O₃ with a U, came out at 0.7 to 1.4 times their measured conductivities, but Cr₂O₃ at 3.4 times.", "An element's sites are numbered in the order in which the structure lists them.", "Wavevectors q are in the reciprocal axes of the conventional cell.", "The remaining notes are on the crystal's structure and ground state.", "The gap in r²SCAN+U may be too narrow, but a U on Mo or W can also open a gap in a crystal that is really a metal.", "r²SCAN+U can choose the wrong magnetic order, or give one to a crystal that really has none.", "With a U, an order of the d orbitals can distort a crystal far more than it really does."], "caution": "Some of these results are doubtful; see the notes after them.", "structure": {"cell": {"a": 4.881, "b": 4.901, "c": 7.862, "alpha": 85.58, "beta": 86.2, "gamma": 65.49}, "sites": [["Ba", "1a", 0, 0, 0], ["Mo", "1b", 0, 0, 0.5], ["P", "2i", 0.3691, 0.3729, 0.2896], ["O", "2i", 0.2295, 0.2437, 0.4383], ["O", "2i", 0.2504, 0.714, 0.3097], ["O", "2i", 0.2833, 0.7744, 0.6886], ["O", "2i", 0.3079, 0.3168, 0.1127]], "relaxed_in": "r²SCAN+U (U = 2.7 eV on Mo)", "starting_structure": "a measured one from the Crystallography Open Database"}, "values": {"conductivity_W_per_m_K": null}, "ground_state": {"method": "r²SCAN+U", "program": "dft", "energy_above_hull_meV_per_atom": 0, "magnetic_order": "antiferromagnetic"}, "notes_on_the_results": {"notes": ["The conductivity isn't settled, since the fitted force constants give imaginary phonons, among them one of 26i cm⁻¹ at q = (1/2, 1/2, 1/2) (in the Brillouin zone of P-1), with 67% of its kinetic energy on Ba and 32% on O (13% on O2 and 12% on O3), so the crystal may be unstable at 0 K in this method, though the error from the fit or the k-points can be as large in a soft mode.", "With the imaginary modes simply left out, phono3py gives 2.0 W/(m K) at 300 K, as a mean over directions, with principal values from 1.3 to 3.0. That is by relaxation times and tunnelling, and without four-phonon scattering. It may be far off, and counts as no value. In our test in DFT, five real crystals with modes of up to 110i cm⁻¹ came out at 0.3 to 1.9 times their measured conductivities.", "Its harmonic spectrum, by frozen waves, leaves it unsettled whether any mode is imaginary. The lowest came out at 11i cm⁻¹ at q = (1/2, 1/2, 1/2).", "The remaining notes are on the crystal's structure and ground state.", "The crystal's relaxation began in space group C2/m with 12 atoms in the primitive cell, and didn't keep that symmetry."]}, "run_times": {"this_property": ["Drawing of randomly displaced supercells: 2 s on 4 vCPUs (AMD EPYC).", "r²SCAN+U single point, 74 runs (spin-polarised): from 31 s (96 atoms, 4 k-points) to 19 min (120 atoms, 2×2×2 k-mesh) on 16 vCPUs, summing to 2.4 h.", "PBEsol+U single point, 3 runs (24 atoms, spin-polarised): from 7 s (36 k-points) to 27 s (128 k-points) on 16 vCPUs (AMD EPYC), summing to 43 s.", "PBEsol+U single point, 2 runs (24 atoms, 16 k-points, spin-polarised, light settings): 10 s each on 4 vCPUs (AMD EPYC).", "PBEsol+U search for the lowest filling of the orbitals, 2 runs (24 atoms, 12 k-points, spin-polarised, light settings): 10 to 37 s each on 4 vCPUs (AMD EPYC).", "PBEsol+U relaxation (24 atoms, 36 k-points, spin-polarised, 7 steps): 16 s on 16 vCPUs (AMD EPYC).", "PBEsol+U single point with band energies, 2 runs (24 atoms, 128 k-points, spin-polarised): 28 s (bands at 52 k-points) and 34 s (bands at 147 k-points) on 16 vCPUs (AMD EPYC).", "PBEsol+U DFPT permittivity and Born charges with their ground state (24 atoms, 54 k-points, 96-point k-mesh for the field's response in a reduced basis, spin-polarised): 4.3 min on 16 vCPUs (AMD EPYC).", "phono3py, harmonic phonons, after a fit of force constants to given forces (12 atoms, 693 q-points): 2.5 min on 16 vCPUs (Intel Xeon).", "phono3py, phonon Boltzmann transport by relaxation times with three-phonon scattering, after a fit of force constants to given forces (12 atoms, 693 q-points): 8.4 min on 16 vCPUs (AMD EPYC).", "Together these used 43 vCPU-hours."]}}